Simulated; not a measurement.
{"formula": "Rb2SnTe5", "space_group": "I4/mcm", "property": "band gap", "method": {"name": "HSE06, without phonons or spin–orbit coupling, but for the values that name the coupling", "program": "dft", "known_error": "In our tests on 150 semiconductors to which it gave 1 to 4 eV, HSE06 missed the measured gap by 0.3 eV on average, and was up to about 1 eV too narrow in ionic ones."}, "notes": ["The change that spin–orbit coupling makes to the gap is from HSE06 made self-consistent with it.", "In our tests on 16 gaps under 4 eV, HSE06 with the coupling was 0.2 eV narrower than measured on average, and it can be 1 eV narrower in an ionic crystal.", "Coordinates of k are in the reciprocal axes of the conventional cell."], "values": {"band_gap_eV": 1.09, "gap_type": "direct", "valence_top_at": "zone-boundary point k = (0, 0, 1)", "conduction_bottom_at": "zone-boundary point k = (0, 0, 1)", "least_direct_gap_eV": 1.09, "band_gap_with_spin_orbit_eV": 1.03, "least_direct_gap_with_spin_orbit_eV": 1.03}, "structure": {"cell": {"a": 8.676, "c": 15.517}, "sites": [["Rb", "4a", 0, 0, 0.25], ["Rb", "4c", 0, 0, 0], ["Sn", "4b", 0, 0.5, 0.25], ["Te", "4d", 0, 0.5, 0], ["Te", "16l", 0.1769, 0.6769, 0.1369]], "relaxed_in": "r²SCAN+rVV10", "starting_structure": "a calculated one from the Materials Project"}, "ground_state": {"method": "r²SCAN+rVV10", "program": "dft", "energy_above_hull_meV_per_atom": 0, "band_gap_eV": 0.81, "band_gap_with_spin_orbit_eV": 0.76, "magnetic_order": "none"}, "notes_on_the_results": {"notes": ["The remaining notes are on the crystal's structure and ground state.", "The crystal's relaxation began in space group I4cm with 16 atoms in the primitive cell, and ended within 0.03 Å of the higher symmetry of space group I4/mcm."]}, "run_times": {"this_property": ["HSE06 single point with band energies (16 atoms, 3×3×3 k-mesh, bands at 7 k-points): 79 s on 16 vCPUs (AMD EPYC).", "HSE06 single point (16 atoms, 2×2×2 k-mesh): 15 s on 16 vCPUs (AMD EPYC).", "HSE06+SOC single point (16 atoms, 2×2×2 k-mesh): 44 s on 32 vCPUs (AMD EPYC).", "Together these used 49 vCPU-minutes."]}}